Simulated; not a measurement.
{"formula": "Nb3CrMn2", "space_group": "P4/mmm", "property": "plasma frequency and Fermi velocity", "method": {"name": "r²SCAN", "program": "The DFT code and BoltzTraP2 26.3.1", "known_error": "In our tests on 28 metals, its plasma frequencies missed the measured ones by 13% in the median and were mostly too high, most of all in the magnets Fe and FeSn, at 1.7 and 2.6 times the measured."}, "notes": ["BoltzTraP2 interpolated the bands from 1397 irreducible k-points. The sums over the Fermi surface are at 300 K, without spin–orbit coupling. The plasma frequency is Drude's, unscreened. All electrons are taken to have one mean free path λ, which isn't calculated. Correlations that make electrons heavier are left out.", "These are the figures of the magnetic order that is given, and can change much with that order.", "The remaining notes are on the crystal's structure and ground state.", "r²SCAN puts the magnetic metals Cr, Fe and Co too low in energy beside many of their compounds, so one that has been made can seem unstable, most of all where that element is among its competing phases.", "r²SCAN can give a metal moments that are too large, or that the real one lacks, and can choose the wrong order."], "values": {"plasma_frequency_eV": 5.2, "rms_fermi_velocity_1e5_m_per_s": 6.14, "resistivity_times_mean_free_path_1e-16_ohm_m2": 11.7, "lowest_plasma_frequency_eV": 4.91, "highest_plasma_frequency_eV": 5.34, "resistivity_times_mean_free_path_along_best_axis_1e-16_ohm_m2": 11.3, "resistivity_times_mean_free_path_along_worst_axis_1e-16_ohm_m2": 12.6, "spin_polarisation_of_current_percent": -5}, "structure": {"cell": {"a": 3.066, "c": 9.221}, "sites": [["Nb", "1a", 0, 0, 0], ["Nb", "2g", 0, 0, 0.3307], ["Cr", "1d", 0.5, 0.5, 0.5], ["Mn", "2h", 0.5, 0.5, 0.1644]], "relaxed_in": "r²SCAN", "starting_structure": "a calculated one from the Alexandria database"}, "ground_state": {"method": "r²SCAN", "program": "dft", "energy_above_hull_meV_per_atom": 93, "magnetic_order": "ferromagnetic"}, "notes_on_the_results": {"notes": ["The plasma frequency is 5.34 eV in the ab plane and 4.91 along c, with a root mean square of 5.20.", "The resistivity times λ is 11.3 × 10⁻¹⁶ Ω m² in the ab plane and 12.6 along c, with a harmonic mean of 11.7.", "The mean plasma frequency is 3.58 eV for the majority spin and 3.77 eV for the minority spin, which add in squares. In these sums the two spins have 0.15 and 0.25 states per eV and atom, with root-mean-square velocities of 6.96 and 5.60 × 10⁵ m/s. With one relaxation time, the current's spin polarisation is 5%, in favour of the minority spin."]}, "run_times": {"this_property": ["r²SCAN single point with band energies (6 atoms, 1,024 k-points, bands at 98 k-points, spin-polarised): 29 s on 4 vCPUs (AMD EPYC).", "r²SCAN single point with band energies, 7 runs (6 atoms, 1,024 k-points, spin-polarised): from 10 s (bands at 698 k-points) to 17 s (bands at 699 k-points) on 16 vCPUs (AMD EPYC), summing to 98 s.", "BoltzTraP2, band interpolation and Boltzmann transport, 4 runs (6 atoms): from 15 s (14 bands, 98 irreducible k-points) to 29 s (14 bands, 1,397 irreducible k-points) on 4 vCPUs (AMD EPYC), summing to 76 s.", "Together these used 33 vCPU-minutes."]}}